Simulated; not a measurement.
{"formula": "MgAu3Zn2", "space_group": "Cmmm", "property": "Bader charges", "method": {"name": "r²SCAN, with Bader's analysis of the density", "program": "our DFT code", "known_error": "In our tests on over 100 crystals, our DFT code's and VASP's mean charges of an element differed by 0.01 e in the median, and by about 0.3 e at most, in perchlorates, where our DFT code's match a calculation with all the electrons."}, "notes": ["Sites are numbered by element in the order of the structure's list, and are given only where an element's atoms differ by 0.05 e or more.", "A Bader charge is not an oxidation state: in a salt it's usually smaller, and in an alloy it also counts how the atoms share the space.", "Our own script averages the atoms' charges, and gives any maximum of the density on a bond between two like atoms of a non-metal or metalloid to those atoms.", "Electrons between the atoms, as in an electride, count as an atom's unless the density has a maximum there.", "The values leave out spin–orbit coupling."], "values": {"mean_charges_e": {"Mg": 1.64, "Au": -0.93, "Zn": 0.58}, "charges_of_unlike_sites_e": {"Au1": -0.81, "Au2": -0.99, "Zn1": 0.55, "Zn2": 0.63, "Zn3": 0.57}, "mean_basin_volumes_Å3": {"Mg": 5.5, "Au": 22.7, "Zn": 11.7}}, "structure": {"cell": {"a": 4.532, "b": 13.562, "c": 6.322}, "sites": [["Mg", "4i", 0, 0.1665, 0], ["Au", "4k", 0, 0, 0.2615], ["Au", "8n", 0, 0.3385, 0.2556], ["Zn", "2b", 0.5, 0, 0], ["Zn", "2c", 0.5, 0, 0.5], ["Zn", "4j", 0, 0.173, 0.5]], "relaxed_in": "r²SCAN", "starting_structure": "a calculated one from the Alexandria database"}, "ground_state": {"method": "r²SCAN", "program": "our DFT code", "energy_above_hull_meV_per_atom": 8, "magnetic_order": "none"}, "run_times": {"this_property": ["Our DFT code, r²SCAN single point with Bader charges (12 atoms, 480 k-points): 11 s on 16 vCPUs (AMD EPYC)."]}}